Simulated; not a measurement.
{"formula": "Fr2RbYbF6", "space_group": "Fm-3m", "property": "Bader charges", "method": {"name": "r²SCAN, with Bader's analysis of the density", "program": "our DFT code", "known_error": "In our tests on over 100 crystals, our DFT code's and VASP's mean charges of an element differed by 0.01 e in the median, and by about 0.3 e at most, in perchlorates, where our DFT code's match a calculation with all the electrons."}, "notes": ["A Bader charge is not an oxidation state: in a salt it's usually smaller, and in an alloy it also counts how the atoms share the space.", "Our own script averages the atoms' charges, and gives any maximum of the density on a bond between two like atoms of a non-metal or metalloid to those atoms.", "The values leave out spin–orbit coupling.", "The remaining notes are on the crystal's structure and ground state.", "Nearly all the compounds of Fr from which the hull is built are copies of like elements' compounds, so a missing competing phase is likelier than usual.", "r²SCAN binds trivalent Yb too weakly, by about 0.6 eV for each Yb atom beyond its usual error, and divalent YbCl₂ by 0.4, in our tests against measurement. It also puts Yb's filled 4f levels too high, which narrows the gap of a compound of divalent Yb or closes it.", "Beside the open 4f shell of trivalent Ce, Eu or Yb, the gap in r²SCAN usually opens at the 4f levels, and was 4 to 8 times too narrow in our tests on five oxides.", "With spin–orbit coupling a gap in r²SCAN is usually too narrow, so it needn't be nearer the real one than the gap without.", "r²SCAN can choose the wrong magnetic order, or give one to a crystal that really has none."], "caution": "The crystal's structure or ground state is in some doubt; see the notes after the results.", "structure": {"cell": {"a": 9.647}, "sites": [["Fr", "8c", 0.25, 0.25, 0.25], ["Rb", "4a", 0, 0, 0], ["Yb", "4b", 0.5, 0.5, 0.5], ["F", "24e", 0.2784, 0, 0]], "relaxed_in": "r²SCAN", "starting_structure": "a guess, made by putting other elements into another crystal's structure, with its cell estimated from like compounds, by learned potentials and a fit to DFT's volumes"}, "values": {"mean_charges_e": {"Fr": 0.94, "Rb": 0.9, "Yb": 2.29, "F": -0.84}, "mean_basin_volumes_Å3": {"Fr": 41.6, "Rb": 24.0, "Yb": 11.9, "F": 17.6}}, "ground_state": {"method": "r²SCAN", "program": "our DFT code", "energy_above_hull_meV_per_atom": 0, "magnetic_order": "ferromagnetic", "kind_of_order_is_decided_in_this_method": false}, "notes_on_the_results": {"notes": ["The remaining notes are on the crystal's structure and ground state.", "The magnetic order is undecided, since the lowest states are too close to rank with confidence.", "A distortion to a lower symmetry shifts atoms by up to 0.02 Å, which is averaged out in the structure that is given."]}, "run_times": {"this_property": ["Our DFT code, r²SCAN single point with Bader charges (10 atoms, 6×6×6 k-mesh, spin-polarised): 94 s on 4 vCPUs (Intel Xeon)."]}}